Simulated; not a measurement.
{"formula": "PdTi6N4", "space_group": "Cmcm", "property": "band gap", "method": {"name": "HSE06, without phonons or spin–orbit coupling", "program": "dft", "known_error": "In our tests HSE06 closed several narrow gaps, of up to 0.3 eV, and an optical one of 0.75 eV. A zero can also be false where the real crystal has a lower symmetry."}, "notes": ["The calculation keeps the crystal's symmetry, so it could miss a gap that needs orbitals or charges to order, or atoms to pair."], "values": {"band_gap_eV": 0.0}, "structure": {"cell": {"a": 3.037, "b": 10.279, "c": 16.011}, "sites": [["Pd", "4c", 0, 0.1629, 0.25], ["Ti", "4a", 0, 0, 0], ["Ti", "4c", 0, 0.8599, 0.25], ["Ti", "8f", 0, 0.2785, 0.0777], ["Ti", "8f", 0, 0.4645, 0.6468], ["N", "8f", 0, 0.0932, 0.6203], ["N", "8f", 0, 0.3627, 0.5392]], "relaxed_in": "r²SCAN", "starting_structure": "a calculated one from the Alexandria database"}, "ground_state": {"method": "r²SCAN", "program": "dft", "energy_above_hull_meV_per_atom": 29, "band_gap_eV": 0.0, "magnetic_order": "none"}, "run_times": {"this_property": ["HSE06 single point with band energies (22 atoms, 54 k-points, bands at 15 k-points): 93 s on 16 vCPUs (Intel Xeon).", "HSE06 single point (22 atoms, 54 k-points): 70 s on 16 vCPUs (Intel Xeon).", "Together these used 43 vCPU-minutes."]}}